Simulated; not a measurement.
{"formula": "MnTe", "space_group": "F-43m", "property": "orbital make-up of the electronic states", "method": {"name": "r²SCAN+rVV10, with Löwdin's projections of the states", "program": "our DFT code", "known_error": "In our tests on 61 crystals, our DFT code and VASP agreed within 0.05 eV on a centre and 1 point on a share nine times in ten, but another choice of orbitals often changes a share by 10 to 60% of itself, and typically moves a centre by 0.1 eV, or by 0.3 for an early metal's d and 0.7 for a metal's p."}, "notes": ["Our DFT code projects the states on free atoms' orbitals, made orthogonal by Löwdin's method, and our own script averages over energy, so counts and shares are approximate.", "A shell's centre is the mean energy of the middle 80% of its filled states, over all its element's atoms, and its marks are the means around their 10% and 90% points. Its count includes its share of the bonds, so a formally empty shell has one too.", "Energies are from the valence-band top, and states are counted down to −12 eV, or −17 for Te 5s and Te 5p. A shell may have gaps between its marks, so its centre is a mean and needn't be a level. Weight in a distant band can pull a mark far out, and the centre too.", "The shares of the highest filled and the lowest empty state are means over any states that are degenerate with them. Those within 0.3 eV can differ, since a flatter band nearby can outweigh that state.", "The rest of the states lies in shells that aren't named, such as most elements' outer s, or in no orbital, as between the atoms. Most metals' empty p shells aren't projected on, so their neighbours' counts and shares take in part of that weight.", "These states are calculated without spin–orbit coupling, which would split Te 5p.", "The remaining notes are on the crystal's structure and ground state.", "Without a U, the gap in r²SCAN+rVV10 of a compound with moments on an open d shell can be several times too narrow.", "With spin–orbit coupling a gap in r²SCAN+rVV10 is usually too narrow, so it needn't be nearer the real one than the gap without.", "r²SCAN+rVV10 can choose the wrong magnetic order, or give one to a crystal that really has none."], "caution": "The crystal's structure or ground state is in some doubt; see the notes after the results.", "values": {"filled_shells": {"Mn 3d": {"electrons_per_atom": 5.4, "centre_eV": -2.65, "lower_mark_eV": -3.5, "upper_mark_eV": -0.8}, "Te 5s": {"electrons_per_atom": 1.8, "centre_eV": -10.45, "lower_mark_eV": -10.8, "upper_mark_eV": -9.2}, "Te 5p": {"electrons_per_atom": 5.0, "centre_eV": -1.99, "lower_mark_eV": -3.7, "upper_mark_eV": -0.3}}, "shares_within_0.3_eV_of_the_valence_band_top_percent": {"Te 5p": 64, "Mn 3d": 31, "the rest": 4}, "shares_within_0.3_eV_of_the_conduction_band_bottom_percent": {"Mn 3d": 75, "Te 5p": 2, "the rest": 23}, "shares_of_the_highest_filled_state_percent": {"Te 5p": 57, "Mn 3d": 41, "the rest": 2}, "shares_of_the_lowest_empty_state_percent": {"Mn 3d": 69, "Te 5p": 1, "the rest": 30}}, "structure": {"cell": {"a": 6.272}, "sites": [["Mn", "4a", 0, 0, 0], ["Te", "4c", 0.25, 0.25, 0.25]], "relaxed_in": "r²SCAN+rVV10", "starting_structure": "a calculated one from the Open Quantum Materials Database"}, "ground_state": {"method": "r²SCAN+rVV10", "program": "our DFT code", "energy_above_hull_meV_per_atom": 29, "magnetic_order": "antiferromagnetic"}, "notes_on_the_results": {"notes": ["The remaining notes are on the crystal's structure and ground state.", "The crystal lies 29 meV per atom above another structure of this formula, one from our own calculations in space group P4/nmm.", "Another structure of this formula, a measured one (COD 1537607) in space group P6_3/mmc, lies 17 meV per atom below the crystal.", "In its magnetic order, a distortion strains the crystal by up to 0.4%, which is averaged out in the structure that is given."]}, "run_times": {"this_property": ["Our DFT code, r²SCAN+rVV10 single point with density of states (8 atoms, 5×5×5 k-mesh, 10×10×10 k-mesh for the density of states, spin-polarised): 38 s on 16 vCPUs (AMD EPYC)."]}}